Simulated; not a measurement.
{"material": "YPb₃ on AlN(10-10)", "family": "contacts to nitride semiconductors", "design": {"semiconductor": "AlN", "face": "(10-10)", "contact": "YPb3"}, "name": "YPb₃ on AlN(10-10)", "semiconductor": "AlN", "semiconductor_face": "(10-10)", "contact": "YPb3", "contact_structure": "relaxed from COD 1522335", "contact_space_group": "Pm-3m", "spin": "none, so any magnetic order is left out", "terminating_element": null, "segregated_element": null, "method": "Periodic cells of alternating semiconductor and contact, each with two interfaces and its own orientation of the contact, which takes the strain. The learned potential PET-MAD chose each cell's endings and arrangement. Our DFT code then relaxed all but the semiconductor's middle in r²SCAN (PAW, 480 eV). A barrier joins r²SCAN's Fermi level to the bulk's HSE06 band edges through the electrostatic potential in that middle, with spin–orbit coupling in the valence edge. It and the interface energy are means of the cell's two interfaces. The interface energy is against the bulk semiconductor and the strained contact, whose strain energy is the learned potential's, at the chemical potentials given, which are in the middle of any range that is left free, and against the pure element for any added atoms. That with no reservoir has each cell at the potentials that favour it least, of those that the two crystals allow. A relaxation has settled once its forces are under 0.12 eV/Å and the next step promises under 0.03 eV, or once they are under 0.35 eV/Å and two steps have gained under 0.03 eV.", "check_against_measurements": {"summary": "This method failed its comparison with measurements on such contacts. Against published electron barriers of 13 contacts on GaN and AlN, it was 1.16 eV off (root mean square), though studies of n-type and p-type layers differ by more than that among themselves. Within one study, the difference between two contacts was 1.00 eV off, which is worse than the 0.42 eV of predicting none. AlGaN₂, BN, most compounds and interface energies are unchecked. That comparison came before the search was made to favour stoichiometric faces, and a rerun of most of its cases was still worse than predicting none. The calculated gaps of GaN and AlN are 3.15 and 5.61 eV, against a measured 3.43 (Liu et al., MRS Proceedings) and 6.02 (Physical Review B 82, 075208, 2010). So these values are this method's, and aren't known to be a real contact's.", "properties": {}}, "notes": ["with one cell, the barrier is that of the arrangement found, and another search could give a different one", "every interface is clean and at 0 K; the search lets the outer 3 to 4 Å of each crystal mix, which for a reactive metal can take up most or all of the contact, as that may be only 11 Å thick", "the search is short and can miss the lowest arrangement, and the barriers have no image lowering or band bending", "the k-mesh is shifted to leave out the zone's centre, so states at a band's very edge aren't sampled; a negative barrier means that the Fermi level lies in the band, and its size is rough", "VASP supplied the band edges' small steps from the k-mesh to the true extrema, and the spin–orbit shift", "in choosing the cells, any more or less N than a stoichiometric face has was priced at whichever end of the semiconductor's range of chemical potentials favours it least"], "electron_barrier_eV": 2.32, "hole_barrier_eV": 3.29, "hse06_band_gap_eV": 5.61, "interface_energy_J_per_m2": 1.2, "interface_energy_with_no_reservoir_J_per_m2": 1.55, "values_are": "means over the cells", "cells_without_a_result": 0, "barrier_standard_error_eV": 0.27, "barrier_standard_error_is": "from the 0.27 eV by which such a contact's cells usually scatter", "chemical_potentials_against_the_elements_eV": {"Al": -1.63, "N": -1.63, "Y": -0.75, "Pb": -0.25}, "cells": [{"contact_face": "(100)", "contact_strains_percent": [2.3, -4.2], "area_angstrom2": 46.3, "formula": "Al54N54Pb16Y8", "electron_barrier_eV": 2.32, "hole_barrier_eV": 3.29, "interface_energy_J_per_m2": 1.2, "k_mesh": [6, 4, 1], "largest_force_eV_per_angstrom": 0.093, "relaxation_settled": true, "thickest_mixed_layer_angstrom": 0.0, "contact_atoms": 24, "contact_atoms_over_3.6_angstrom_from_the_semiconductors": 16, "structure_from_the_learned_potential": {"lattice_angstrom": [[0.0, 4.974, 0.0], [-9.318, 0.0, 0.0], [3.118, -2.486, 40.728]], "species": ["Pb", "Pb", "Pb", "Pb", "Y", "Y", "N", "N", "N", "Al", "Al", "Al", "Al", "Al", "N", "N", "N", "Al", "N", "N", "Al", "Al", "Al", "N", "N", "N", "Al", "N", "Al", "Al", "Al", "N", "Al", "N", "Al", "N", "Al", "N", "Al", "N", "Al", "N", "Al", "N", "Al", "N", "Al", "N", "Al", "N", "Al", "N", "Al", "N", "Al", "N", "Al", "N", "Al", "N", "Al", "N", "Al", "N", "Al", "N", "Al", "N", "Al", "N", "Al", "N", "Al", "N", "Al", "N", "Al", "N", "Al", "N", "Al", "N", "Al", "N", "Al", "N", "Al", "N", "Al", "N", "Al", "Al", "N", "N", "Al", "N", "N", "Al", "Al", "Al", "N", "N", "Al", "N", "N", "N", "Al", "Al", "Al", "Al", "Al", "N", "N", "N", "Y", "Y", "Pb", "Pb", "Pb", "Pb", "Y", "Pb", "Y", "Pb", "Pb", "Pb", "Pb", "Pb", "Y", "Pb", "Y", "Pb"], "cartesian_positions_angstrom": [[-8.675, 2.909, -15.689], [-3.766, 2.917, -15.682], [-8.454, 0.402, -13.797], [-3.977, 0.409, -13.79], [-6.219, 2.835, -13.564], [-1.555, 2.825, -13.075], [-6.214, 3.084, -11.31], [-0.098, 3.068, -11.224], [-3.012, 3.067, -11.223], [-6.214, 4.968, -11.216], [-0.027, 4.945, -11.146], [-3.081, 4.944, -11.145], [-7.799, 2.504, -10.399], [-4.628, 2.505, -10.398], [-7.762, 0.6, -10.345], [-4.665, 0.599, -10.346], [-1.554, 0.605, -10.262], [-1.554, 2.491, -10.18], [-7.771, 3.08, -8.582], [-4.654, 3.08, -8.582], [-7.762, 4.979, -8.518], [-4.664, 4.979, -8.518], [-1.554, 4.975, -8.452], [-1.554, 3.089, -8.445], [-6.213, 0.598, -7.642], [-9.305, 0.599, -7.62], [-6.213, 2.5, -7.655], [-3.121, 0.599, -7.62], [-9.294, 2.496, -7.602], [-3.131, 2.496, -7.602], [-6.212, 0.013, -5.828], [-6.212, 3.085, -5.859], [-3.111, 0.012, -5.812], [-3.113, 3.089, -5.83], [0.005, 0.012, -5.812], [0.006, 3.089, -5.83], [-7.765, 2.501, -4.931], [-7.765, 0.602, -4.931], [-4.659, 2.501, -4.931], [-4.659, 0.602, -4.931], [-1.553, 2.501, -4.931], [-1.553, 0.602, -4.931], [-4.659, 0.014, -3.138], [-4.659, 3.089, -3.138], [-1.553, 0.014, -3.138], [-1.553, 3.089, -3.138], [-7.765, 0.014, -3.138], [-7.765, 3.089, -3.138], [-6.212, 2.501, -2.242], [-6.212, 0.602, -2.242], [-3.106, 2.501, -2.242], [-3.106, 0.602, -2.242], [0.0, 2.501, -2.242], [0.0, 0.602, -2.242], [-3.106, 0.014, -0.448], [-3.106, 3.089, -0.448], [0.0, 0.014, -0.448], [0.0, 3.089, -0.448], [-6.212, 0.014, -0.448], [-6.212, 3.089, -0.448], [-4.659, 2.501, 0.448], [-4.659, 0.602, 0.448], [-1.553, 2.501, 0.448], [-1.553, 0.602, 0.448], [-7.765, 2.501, 0.448], [-7.765, 0.602, 0.448], [-1.553, 0.014, 2.242], [-1.553, 3.089, 2.242], [-7.765, 0.014, 2.242], [-7.765, 3.089, 2.242], [-4.659, 0.014, 2.242], [-4.659, 3.089, 2.242], [-3.106, 2.501, 3.138], [-3.106, 0.602, 3.138], [0.0, 2.501, 3.138], [0.0, 0.602, 3.138], [-6.212, 2.501, 3.138], [-6.212, 0.602, 3.138], [0.0, 0.014, 4.931], [0.0, 3.089, 4.931], [-6.212, 0.014, 4.931], [-6.212, 3.089, 4.931], [-3.106, 0.014, 4.931], [-3.106, 3.089, 4.931], [-1.548, 2.499, 5.812], [-1.547, 0.603, 5.83], [-7.764, 2.501, 5.827], [-7.765, 0.599, 5.859], [-4.663, 2.499, 5.812], [-4.666, 0.603, 5.83], [-1.528, 4.985, 7.602], [-4.682, 4.985, 7.602], [-4.672, 3.088, 7.62], [-1.538, 3.088, 7.62], [-7.764, 4.988, 7.655], [-7.763, 3.086, 7.641], [-3.105, 0.605, 8.446], [-3.105, 2.491, 8.453], [-6.214, 2.494, 8.517], [-9.312, 2.494, 8.517], [-6.206, 0.595, 8.581], [-0.005, 0.595, 8.581], [-3.104, 4.979, 10.18], [-3.104, 3.093, 10.262], [-9.311, 3.089, 10.344], [-6.214, 3.088, 10.345], [-6.176, 4.993, 10.397], [-0.031, 4.993, 10.399], [-1.577, 2.461, 11.146], [-4.631, 2.46, 11.146], [-7.764, 2.483, 11.211], [-1.647, 0.583, 11.224], [-4.562, 0.583, 11.225], [-7.763, 0.6, 11.311], [-3.101, 0.337, 13.076], [-7.749, 0.353, 13.564], [-0.671, 2.895, 13.79], [-5.515, 2.894, 13.796], [-0.894, 0.428, 15.679], [-5.301, 0.428, 15.685], [-3.094, 0.415, 18.027], [-5.435, 2.903, 17.84], [-7.757, 0.417, 17.98], [-0.755, 2.902, 17.837], [-5.429, 0.432, 20.362], [-3.097, 2.91, 20.37], [-0.77, 0.434, 20.363], [-7.757, 2.91, 20.356], [-3.098, 0.421, 22.746], [-5.416, 2.904, 22.89], [-7.759, 0.418, 22.7], [-0.777, 2.906, 22.893]]}, "structure_relaxed_in_r2scan": {"lattice_angstrom": [[0.0, 4.974, 0.0], [-9.318, 0.0, 0.0], [3.115, -2.497, 40.737]], "species": ["Pb", "Pb", "Pb", "Pb", "Y", "Y", "N", "N", "N", "Al", "Al", "Al", "Al", "Al", "N", "N", "N", "Al", "N", "N", "Al", "Al", "Al", "N", "N", "N", "Al", "N", "Al", "Al", "Al", "N", "Al", "N", "Al", "N", "Al", "N", "Al", "N", "Al", "N", "Al", "N", "Al", "N", "Al", "N", "Al", "N", "Al", "N", "Al", "N", "Al", "N", "Al", "N", "Al", "N", "Al", "N", "Al", "N", "Al", "N", "Al", "N", "Al", "N", "Al", "N", "Al", "N", "Al", "N", "Al", "N", "Al", "N", "Al", "N", "Al", "N", "Al", "N", "Al", "N", "Al", "N", "Al", "Al", "N", "N", "Al", "N", "N", "Al", "Al", "Al", "N", "N", "Al", "N", "N", "N", "Al", "Al", "Al", "Al", "Al", "N", "N", "N", "Y", "Y", "Pb", "Pb", "Pb", "Pb", "Y", "Pb", "Y", "Pb", "Pb", "Pb", "Pb", "Pb", "Y", "Pb", "Y", "Pb"], "cartesian_positions_angstrom": [[-8.608, 2.934, -15.74], [-3.819, 2.934, -15.74], [-8.466, 0.426, -13.808], [-3.96, 0.426, -13.807], [-6.214, 2.856, -13.563], [-1.554, 2.837, -13.112], [-6.212, 3.098, -11.298], [-0.091, 3.085, -11.211], [-3.015, 3.085, -11.211], [-6.212, 4.987, -11.228], [-0.01, 4.956, -11.159], [-3.096, 4.956, -11.159], [-7.797, 2.513, -10.405], [-4.627, 2.513, -10.405], [-7.759, 0.609, -10.324], [-4.665, 0.609, -10.324], [-1.553, 0.613, -10.274], [-1.553, 2.5, -10.203], [-7.768, 3.085, -8.565], [-4.656, 3.085, -8.565], [-7.759, 4.984, -8.524], [-4.665, 4.984, -8.524], [-1.553, 4.982, -8.477], [-1.553, 3.094, -8.447], [-6.212, 0.601, -7.629], [-9.307, 0.602, -7.617], [-6.212, 2.502, -7.658], [-3.117, 0.602, -7.617], [-9.296, 2.501, -7.612], [-3.128, 2.501, -7.612], [-6.212, 0.014, -5.832], [-6.212, 3.086, -5.848], [-3.11, 0.013, -5.822], [-3.112, 3.09, -5.823], [0.004, 0.013, -5.822], [0.006, 3.09, -5.823], [-7.765, 2.501, -4.931], [-7.765, 0.602, -4.931], [-4.659, 2.501, -4.931], [-4.659, 0.602, -4.931], [-1.553, 2.501, -4.931], [-1.553, 0.602, -4.931], [-4.659, 0.014, -3.138], [-4.659, 3.089, -3.138], [-1.553, 0.014, -3.138], [-1.553, 3.089, -3.138], [-7.765, 0.014, -3.138], [-7.765, 3.089, -3.138], [-6.212, 2.501, -2.242], [-6.212, 0.602, -2.242], [-3.106, 2.501, -2.242], [-3.106, 0.602, -2.242], [0.0, 2.501, -2.242], [0.0, 0.602, -2.242], [-3.106, 0.014, -0.448], [-3.106, 3.089, -0.448], [0.0, 0.014, -0.448], [0.0, 3.089, -0.448], [-6.212, 0.014, -0.448], [-6.212, 3.089, -0.448], [-4.659, 2.501, 0.448], [-4.659, 0.602, 0.448], [-1.553, 2.501, 0.448], [-1.553, 0.602, 0.448], [-7.765, 2.501, 0.448], [-7.765, 0.602, 0.448], [-1.553, 0.014, 2.242], [-1.553, 3.089, 2.242], [-7.765, 0.014, 2.242], [-7.765, 3.089, 2.242], [-4.659, 0.014, 2.242], [-4.659, 3.089, 2.242], [-3.106, 2.501, 3.138], [-3.106, 0.602, 3.138], [0.0, 2.501, 3.138], [0.0, 0.602, 3.138], [-6.212, 2.501, 3.138], [-6.212, 0.602, 3.138], [0.0, 0.014, 4.931], [0.0, 3.089, 4.931], [-6.212, 0.014, 4.931], [-6.212, 3.089, 4.931], [-3.106, 0.014, 4.931], [-3.106, 3.089, 4.931], [-1.549, 2.5, 5.822], [-1.547, 0.603, 5.823], [-7.765, 2.501, 5.832], [-7.765, 0.599, 5.848], [-4.662, 2.5, 5.822], [-4.665, 0.603, 5.823], [-1.53, 4.989, 7.612], [-4.681, 4.989, 7.612], [-4.67, 3.09, 7.616], [-1.542, 3.09, 7.616], [-7.764, 4.99, 7.658], [-7.764, 3.088, 7.629], [-3.106, 0.609, 8.446], [-3.106, 2.497, 8.476], [-6.217, 2.499, 8.524], [-9.312, 2.499, 8.523], [-6.208, 0.6, 8.565], [-0.003, 0.601, 8.565], [-3.106, 4.988, 10.202], [-3.105, 3.102, 10.274], [-9.311, 3.097, 10.324], [-6.217, 3.097, 10.324], [-6.179, 5.002, 10.404], [-0.031, 5.002, 10.404], [-1.562, 2.472, 11.158], [-4.648, 2.471, 11.158], [-7.764, 2.502, 11.227], [-1.643, 0.6, 11.211], [-4.567, 0.6, 11.211], [-7.764, 0.613, 11.297], [-3.103, 0.35, 13.112], [-7.76, 0.37, 13.562], [-0.696, 2.911, 13.807], [-5.508, 2.911, 13.808], [-0.836, 0.443, 15.739], [-5.365, 0.443, 15.74], [-3.099, 0.416, 18.016], [-5.417, 2.91, 17.897], [-7.759, 0.414, 17.976], [-0.782, 2.91, 17.897], [-5.429, 0.452, 20.368], [-3.099, 2.914, 20.384], [-0.77, 0.452, 20.368], [-7.758, 2.914, 20.352], [-3.099, 0.411, 22.759], [-5.441, 2.906, 22.838], [-7.758, 0.413, 22.719], [-0.757, 2.906, 22.838]]}}], "notes_on_the_results": {"notes": ["the search could add or remove atoms at the chemical potentials given, as if from a reservoir, and the interface energy includes what that gained; had the two crystals been their only source, with pure elements left over, the same cells would give 1.55 J/m², or less if those elements reacted in turn"]}, "run_times": ["structure search with the learned potential PET-MAD (132 atoms): 359 s on 16 vCPUs (Intel Xeon).", "r²SCAN relaxation in our DFT code (132 atoms): 204 s on 16 vCPUs (AMD EPYC).", "r²SCAN single point in our DFT code (132 atoms): 240 s on 16 vCPUs (AMD EPYC)."]}